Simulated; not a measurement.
{"formula": "HfI3", "space_group": "P6_3/mcm", "property": "relaxed structure and formation energy", "method": {"name": "r²SCAN+rVV10", "program": "our DFT code", "known_error": "On crystals of molecules or chains in our tests, it missed measured formation enthalpies by 0.07 eV per atom and volumes by 3% on average. Its competing phases and elements may have used any of our builds. Put on one zero, their energies agreed within 0.13 meV per atom in nine of ten, but about one magnetic run in fifty ended in another state."}, "notes": ["A learned potential took the relaxation's first steps, and DFT finished it. No distortion of lower symmetry was looked for, except any that an order of spins or orbitals brings, so the crystal may be unstable against one.", "The values with spin–orbit coupling rest on a further run, with no atom moved. All the others leave it out. In our tests on six compounds, our DFT code and VASP differed by 0.01 eV per atom on average in the coupling's effect on the formation energy.", "The hull is built from a list of measured and predicted phases of these elements, in the same method. Most of those were relaxed by a learned potential and then loosely by DFT, which in a few left the potential's cell as it was.", "In our tests the cohesive energies of 22 transition metals missed by 0.4 eV per atom on average, and a compound carries its elements' errors in proportion.", "The states at the Fermi level are averaged over about 0.1 eV.", "The formation energy is relative to hcp Hf and solid I₂."], "values": {"formation_energy_eV_per_atom": -0.999, "energy_above_hull_meV_per_atom": 0, "cohesive_energy_eV_per_atom": 3.76, "band_gap_eV": 0.0, "states_at_fermi_level_per_eV_per_atom": 0.33, "unenhanced_sommerfeld_coefficient_mJ_per_K2_per_mol_of_atoms": 0.79, "density_g_per_cm3": 6.26, "volume_Å3_per_atom": 37.09, "magnetic_order": "none", "formation_energy_with_spin_orbit_eV_per_atom": -0.983, "band_gap_with_spin_orbit_eV": 0.0, "states_at_fermi_level_with_spin_orbit_per_eV_per_atom": 0.36, "dimensions_of_bonding": 1, "is_polar": false, "nearest_neighbours_Å": {"Hf–I": 2.88}, "neighbours": {"Hf": "6 I at 2.88 Å and 2 Hf at 3.21 Å [HfI₆ octahedron]", "I": "2 Hf at 2.88 Å (68° apart)"}, "lowest_mixture_of_other_formulas": [{"formula": "HfI4", "space_group": "C2/c", "share_of_atoms": 0.625, "formation_energy_eV_per_atom": -1.024, "structure_is_from": "the Materials Project"}, {"formula": "HfI2", "space_group": "P-1", "share_of_atoms": 0.375, "formation_energy_eV_per_atom": -0.855, "structure_is_by_analogy": true}], "energy_above_that_mixture_meV_per_atom": -38}, "structure": {"cell": {"a": 7.306, "c": 6.419}, "sites": [["Hf", "2b", 0, 0, 0], ["I", "6g", 0.328, 0, 0.25]], "relaxed_in": "r²SCAN+rVV10", "before_relaxation": {"source": "a calculated one from the Materials Project", "space_group": "P6_3/mcm", "cell": {"a": 7.628, "c": 6.469}, "sites": [["Hf", "2b", 0, 0, 0], ["I", "6g", 0.3135, 0, 0.25]]}}, "notes_on_the_results": {"notes": ["Through its 6 I, Hf shares faces with 2 Hf.", "The strongest bonds, judged by their lengths, form chains, and the shortest contact between those is I–I at 4.08 Å.", "Another structure of this formula, in space group Pmmn, lies 1 meV per atom below the crystal, which counts as a tie, and its volume is about 2% larger.", "The relaxed crystal is itself among the listed phases, one from the Materials Project, and the Materials Project or the COD lists a sample in its space group.", "No lower state came from starting with parallel or opposed spins. The relaxation ended with a net 0.11 μB in its cell of 8 atoms, which counts as only a trace, so the final run had no spin.", "With spin–orbit coupling it has no gap, as the last band that the electrons could fill and the next overlap by at least 0.34 eV. Without it there is none, as they overlap by at least 0.35 eV. The two overlaps come from different k-points, so a change in them needn't all be the coupling's. With so many states at the Fermi level, that doesn't mean that it is near a gap."]}, "run_times": {"relaxation_and_ground_state": ["Our DFT code, r²SCAN+rVV10 single point, 7 runs: from 6 s (8 atoms, 80 k-points, light settings) to 31 s (16 atoms, 48 k-points, spin-polarised, light settings) on 4 vCPUs (AMD EPYC), summing to 1.7 min.", "Our DFT code, r²SCAN+rVV10 single point, 3 runs (16 atoms, spin-polarised, light settings): from 10 s (40 k-points) to 16 s (48 k-points) on 16 vCPUs (AMD EPYC), summing to 38 s.", "Our DFT code, r²SCAN+rVV10 relaxation, 3 runs (8 atoms): from 16 s (150 k-points, spin-polarised, 6 steps) to 20 s (150 k-points, spin-polarised, 5 steps) on 16 vCPUs (AMD EPYC), summing to 55 s.", "Our DFT code, r²SCAN+rVV10 single point with band energies (8 atoms, 6×6×6 k-mesh, bands at 84 k-points): 12 s on 16 vCPUs (AMD EPYC).", "Our DFT code, r²SCAN+rVV10 single point with density of states (8 atoms, 80 k-points, 640-point k-mesh for the density of states): 28 s on 4 vCPUs (AMD EPYC).", "Our DFT code, r²SCAN+rVV10+SOC single point with density of states (8 atoms, 80 k-points, 640-point k-mesh for the density of states): 1.7 min on 16 vCPUs (AMD EPYC).", "Our DFT code, r²SCAN+rVV10+SOC single point with band energies (8 atoms, 80 k-points, bands at 8 k-points): 12 s on 16 vCPUs (AMD EPYC).", "Together these used 67 vCPU-minutes."]}}